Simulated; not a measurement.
{"film": "organosilicate glass (SiCOH) with two methyl groups to three Si", "guest": "Ge", "method": "Plane-wave PAW DFT in our DFT code, at Γ, in fixed periodic cells with one added atom of the guest. Many starts were proposed by a learned potential, and r²SCAN found every structure here, with a cutoff of 330 eV, coarse grids and a held total spin. Energies are single points at those structures, with a free spin and the program's search for lower electronic states, in r²SCAN, r²SCAN+rVV10 and PBEsol at 570 eV, and in HSE06 and DD-PBE0 at 510 eV. (The cutoffs are smooth, and the program's warnings quote their upper ends, 10% higher.) Another method may prefer another site, spin or path than r²SCAN's. DD-PBE0 is PBE0 with 1/ε∞ of exact exchange, here 0.48. A full shell with a wide gap was tested for a magnetic state only in r²SCAN. There is no spin–orbit coupling, and no thermal or zero-point term. A cell's highest filled and lowest empty Kohn–Sham levels are given where they lie at the guest, shifted for its images, which can put them outside the gap.", "cells": "The film is modelled by 5 periodic cells, with no surface, which were chosen from 12 for a low energy and a wide gap. Each was built from chosen groups, with no dangling bond, by Wooten, Winer and Weaire's bond switching on our own rough springs, at a chosen 1.45 g/cm³, so its chemistry is assumed, and a deposited film has more defects. The learned potential PET-MAD-S 1.6 then relaxed each, with or without a brief anneal, and kept whichever of 50 or more local disturbances lowered it, and r²SCAN+rVV10 relaxed it to zero stress. This record uses 4 of them.", "check_against_measurements": "We found no measured energy of solution or charge level to check these against. Ten ions' bonds in silica, two silicate glasses and As₂Se₃ were a mean of 3.7% from those in X-ray absorption, and mostly too long, which missed our mark of 3%. The measured ions have compensating charges nearby, which these lack, and six are in a glass of another composition.", "known_errors": "Cells scatter by a median 0.14 eV, and in 10 trials another seed's first search moved the stablest energy by a mean of 0.15 eV (each about 6% of a typical one), and at worst by 0.65 eV. In cells four times as large, 9 energies at charge +1 moved by a mean of 0.02 eV (about 1%), 16 at +2 by 0.10 eV (2%), and 10 at higher charges by 0.25 eV (5%), and at worst by 0.53 eV. About a tenth of charged sites have a potential that is centred away from the guest, and can be further off. VASP's r²SCAN, at the same structures, differed from 21 energies of solution by a mean of 0.04 eV (1.5%). A search twice as hard found a site over 0.1 eV lower for 16 of 81 charges, and ended that much higher for 3. Real films have rarer and deeper sites, and other defects, than a few small cells do, and their density may differ.", "film_alone": {"atoms_in_a_cell": {"Si": 27, "C": 18, "O": 45, "H": 54}, "density_g_per_cm3": 1.6, "r²SCAN_permittivity_at_Γ_as_a_median_of_three_cells": {"static": 3.08, "optical": 2.09}, "gap_at_Γ_eV": {"r²SCAN": 6.3, "r²SCAN+rVV10": 6.16, "PBEsol": 5.66, "HSE06": 7.13, "DD-PBE0": 9.95}}, "definitions": "An energy of solution is that of moving one atom from its own crystal (diamond-type Ge, relaxed in each semilocal method on a dense mesh), or from the vacuum, to the lowest site found in a cell. Any electrons go to or from the middle of that method's gap. A real contact sets another Fermi level, and each eV higher adds the charge × 1 eV, so a negative energy needn't mean that the metal dissolves. A charge is the whole cell's, and needn't be the guest's oxidation state. Its images are corrected by Kumagai and Oba's scheme. Charges from 0 to +2 were tried. A learned potential relaxed over 100 starts in a cell, in its voids and its bonds, and at each charge r²SCAN relaxed the lowest few and some others. The guest replaces no atom, so a slow reaction with the film could end lower. A charge has values only if r²SCAN leaves no loose electron, hole or spin in the film in at least half of the cells, though the film's own bonds may take up or give a pair of electrons. A level under 0 or over the gap lies in a band. Two of the film's atoms count as bonded up to 0.33 Å over their covalent radii's sum, unless both are Si, Ge, B or P and they share two or more N, O or C neighbours. A bond is listed as broken or made only if their distance also changes by over 0.5 Å, and a metal's contacts with metals, Si or Ge aren't listed.", "stablest_charge_at_mid-gap": {"r²SCAN": "0", "r²SCAN+rVV10": "0", "PBEsol": "0", "HSE06": "0", "DD-PBE0": "0"}, "its_mean_energy_of_solution_eV": {"from_its_crystal": {"r²SCAN": 1.9, "r²SCAN+rVV10": 1.83, "PBEsol": 1.9}, "from_the_free_atom": {"r²SCAN": -1.98, "r²SCAN+rVV10": -2.22, "PBEsol": -2.25, "HSE06": -1.74, "DD-PBE0": -1.76}}, "references'_moments_μB": {"the_free_atom": 2.0}, "mean_charge_levels_over_the_valence_edge_eV": {"r²SCAN": {"+2/+1": 1.68, "+1/0": 1.72}, "r²SCAN+rVV10": {"+2/+1": 1.7, "+1/0": 1.75}, "PBEsol": {"+2/0": 1.65}, "HSE06": {"+2/+1": 2.4, "+1/0": 2.45}, "DD-PBE0": {"+2/+1": 3.96, "+1/0": 4.05}}, "methods_agree_on": {"the_stablest_charge": true, "the_sign_from_its_crystal": true, "the_sign_from_the_free_atom": true}, "by_charge": {"0": {"mean_from_its_crystal_eV": {"r²SCAN": 1.9, "r²SCAN+rVV10": 1.83, "PBEsol": 1.9}, "mean_from_the_free_atom_eV": {"r²SCAN": -1.98, "r²SCAN+rVV10": -2.22, "PBEsol": -2.25, "HSE06": -1.74, "DD-PBE0": -1.76}, "r²SCAN_lowest_sites": {"cell 1": {"from_its_crystal_eV": 2.4, "film's_bonds_changed": {"broken": {"C–H": 1}}, "neighbours_Å": "H 1.58, C 2.02, O 2.38", "guest's_Bader_charge_e": 0.83, "cell's_moment_μB": 0, "highest_filled_level": {"over_the_film's_valence_edge_eV": 2.29, "share_on_the_guest": 0.5}, "lowest_empty_level": {"over_the_film's_valence_edge_eV": 5.64, "share_on_the_guest": 0.5}, "atoms_within_3.6_Å_of_the_guest_xyz": "H 0.26 1.56 0.10; C 1.86 -0.45 -0.63; O -0.92 0.44 -2.16; H 2.47 -0.29 0.27; H 1.91 -1.51 -0.88; Si -2.51 -0.01 -1.94; Si 2.50 0.64 -1.96; H -1.73 -2.32 -1.58; H -1.84 -0.32 2.78; O -3.16 0.97 -0.83; H -2.88 -1.83 -0.34; C -2.66 -1.77 -1.40; H 2.06 0.46 2.81; O 1.46 0.68 -3.20; Si -0.07 1.16 -3.41"}, "cell 2": {"from_its_crystal_eV": 1.31, "film's_bonds_changed": {"broken": {"C–H": 2}}, "neighbours_Å": "H 1.53, H 1.53, C 1.96, C 1.97", "guest's_Bader_charge_e": 1.46, "cell's_moment_μB": 0, "atoms_within_3.6_Å_of_the_guest_xyz": "H 0.83 -0.07 1.28; H 0.87 -0.49 -1.17; C -0.54 1.85 -0.36; C -1.52 -1.24 0.19; H -0.90 1.89 -1.39; H -1.12 -2.25 0.12; H -2.19 -1.09 -0.66; H -1.38 2.12 0.28; Si -2.42 -0.99 1.77; Si 0.84 3.06 -0.22; O 2.13 2.40 -0.94; H 3.36 -0.34 0.24; O -2.95 0.54 1.78; O -1.39 -1.25 3.02"}, "cell 3": {"from_its_crystal_eV": 2.32, "film's_bonds_changed": {"broken": {"C–H": 1}}, "neighbours_Å": "H 1.60, C 2.00, O 2.35", "guest's_Bader_charge_e": 0.86, "cell's_moment_μB": 0, "highest_filled_level": {"over_the_film's_valence_edge_eV": 2.26, "share_on_the_guest": 0.5}, "lowest_empty_level": {"over_the_film's_valence_edge_eV": 5.79, "share_on_the_guest": 0.49}, "atoms_within_3.6_Å_of_the_guest_xyz": "H -0.17 1.55 0.35; C -1.74 -0.10 -0.99; O 1.35 0.76 -1.77; H -2.46 0.03 -0.17; H -1.88 -1.10 -1.38; H 2.41 1.33 1.09; H 0.20 0.92 2.85; Si -2.09 1.17 -2.25; H 2.53 -2.12 -0.60; Si 2.62 -0.25 -2.16; Si 0.82 2.18 -2.50; H 3.36 -0.74 0.14; O -0.78 2.07 -2.65; H 1.52 -1.49 2.73; C 3.21 -1.30 -0.78"}, "cell 4": {"from_its_crystal_eV": 1.56, "film's_bonds_changed": {"broken": {"C–H": 2}}, "neighbours_Å": "H 1.52, H 1.53, C 1.97, C 1.97", "guest's_Bader_charge_e": 1.46, "cell's_moment_μB": 0, "atoms_within_3.6_Å_of_the_guest_xyz": "H 0.60 -0.22 1.39; H -1.39 0.62 0.21; C 1.11 1.26 -1.03; C -0.21 -1.71 -0.96; H -1.27 -1.97 -0.91; H 0.84 1.15 -2.09; H 0.03 -1.56 -2.01; H 0.85 2.28 -0.75; H -2.05 0.67 -1.94; O 3.05 -0.47 0.00; H 0.67 1.91 2.41; Si 2.91 0.95 -0.77; Si 0.77 -3.11 -0.26; O 0.55 -3.10 1.35"}}}, "+1": {"mean_from_its_crystal_eV": {"r²SCAN": 3.33, "r²SCAN+rVV10": 3.16, "PBEsol": 3.22}, "mean_from_the_free_atom_eV": {"r²SCAN": -0.55, "r²SCAN+rVV10": -0.9, "PBEsol": -0.93, "HSE06": -0.63, "DD-PBE0": -0.84}, "r²SCAN_lowest_sites": {"cell 1": {"from_its_crystal_eV": 3.38, "charge_correction_in_that_eV": 0.51, "film's_bonds_changed": "none", "neighbours_Å": "O 2.10, O 2.13", "guest's_Bader_charge_e": 0.75, "cell's_moment_μB": 1.0, "guest's_Hirshfeld_moment_μB": 0.74, "highest_filled_level": {"over_the_film's_valence_edge_eV": 1.5, "share_on_the_guest": 0.68}, "lowest_empty_level": {"over_the_film's_valence_edge_eV": 3.47, "share_on_the_guest": 0.63}, "atoms_within_3.6_Å_of_the_guest_xyz": "O 2.06 -0.01 -0.39; O -0.18 2.06 0.54; H 0.43 -2.26 -1.85; H 1.13 -2.55 1.03; Si 0.80 2.31 1.91; Si 2.45 -0.78 -1.86; O 2.23 1.66 1.55; H -2.47 1.34 -1.66; Si -1.64 2.84 0.09; Si 3.18 0.64 0.72; H -0.12 0.48 3.29; H -1.11 2.33 -2.24; C 1.50 -2.34 -1.99; C -2.01 2.33 -1.63; H -2.69 -1.98 -1.33"}, "cell 2": {"from_its_crystal_eV": 3.31, "charge_correction_in_that_eV": 0.48, "film's_bonds_changed": "none", "neighbours_Å": "O 2.16, O 2.20", "guest's_Bader_charge_e": 0.78, "cell's_moment_μB": 1.0, "guest's_Hirshfeld_moment_μB": 0.79, "highest_filled_level": {"over_the_film's_valence_edge_eV": 1.72, "share_on_the_guest": 0.72}, "lowest_empty_level": {"over_the_film's_valence_edge_eV": 3.49, "share_on_the_guest": 0.62}, "atoms_within_3.6_Å_of_the_guest_xyz": "O 0.22 -1.80 -1.16; O -1.77 -0.36 -1.26; Si -1.21 -1.73 -2.01; O -0.05 2.56 1.79; H -0.49 -0.27 3.08; H 2.59 0.90 1.55; H 0.12 3.07 -1.20; H 2.94 -0.85 1.41; H 1.22 0.19 3.22; H -2.44 2.44 -0.36; H 3.46 0.27 0.14; Si 1.53 -2.87 -1.32; C 3.32 0.16 1.22; Si -3.27 0.41 -1.38"}, "cell 3": {"from_its_crystal_eV": 3.4, "charge_correction_in_that_eV": 0.5, "film's_bonds_changed": "none", "neighbours_Å": "O 2.19, O 2.22", "guest's_Bader_charge_e": 0.79, "cell's_moment_μB": 1.0, "guest's_Hirshfeld_moment_μB": 0.75, "highest_filled_level": {"over_the_film's_valence_edge_eV": 1.64, "share_on_the_guest": 0.71}, "lowest_empty_level": {"over_the_film's_valence_edge_eV": 3.65, "share_on_the_guest": 0.65}, "atoms_within_3.6_Å_of_the_guest_xyz": "O 2.04 0.61 -0.53; O 0.19 -1.92 1.09; H -0.41 2.30 -1.36; H -1.00 1.23 -2.65; Si 0.24 -3.18 -0.05; Si 2.58 1.80 0.57; O -0.31 -0.50 3.18; H -1.47 -2.42 -1.66; C -1.14 2.20 -2.16; H 1.83 0.73 2.66; O 1.46 2.95 0.50; O 1.52 -2.85 -0.98; Si -0.16 -2.05 2.74; Si 2.82 0.25 -1.97; O 2.01 -0.94 -2.68; O -3.30 1.14 -0.64"}, "cell 4": {"from_its_crystal_eV": 3.21, "charge_correction_in_that_eV": 0.49, "film's_bonds_changed": "none", "neighbours_Å": "O 2.13, O 2.19", "guest's_Bader_charge_e": 0.78, "cell's_moment_μB": 1.0, "guest's_Hirshfeld_moment_μB": 0.73, "highest_filled_level": {"over_the_film's_valence_edge_eV": 1.72, "share_on_the_guest": 0.7}, "lowest_empty_level": {"over_the_film's_valence_edge_eV": 3.72, "share_on_the_guest": 0.65}, "atoms_within_3.6_Å_of_the_guest_xyz": "O 1.37 1.58 -0.38; O 0.03 0.53 2.12; Si -0.89 1.94 2.31; O -0.29 2.91 1.15; O -1.34 -2.52 -1.41; O -0.27 -3.05 0.92; Si 0.91 3.13 0.12; H 2.49 -0.95 -1.88; H 2.22 -1.76 1.75; Si 0.64 -0.62 3.22; H 3.15 -1.10 -0.25; Si 2.95 1.26 -0.97; H -2.79 -1.23 1.42; C 3.21 -0.52 -1.18; O -2.41 1.55 1.98; H -3.03 0.14 -1.80; Si -0.31 -3.51 -0.62"}}}, "+2": {"mean_from_its_crystal_eV": {"r²SCAN": 4.8, "r²SCAN+rVV10": 4.54, "PBEsol": 4.26}, "mean_from_the_free_atom_eV": {"r²SCAN": 0.92, "r²SCAN+rVV10": 0.48, "PBEsol": 0.11, "HSE06": 0.54, "DD-PBE0": 0.17}, "r²SCAN_lowest_sites": {"cell 1": {"from_its_crystal_eV": 4.78, "charge_correction_in_that_eV": 2.01, "film's_bonds_changed": "none", "neighbours_Å": "O 2.08, O 2.08, O 2.13", "guest's_Bader_charge_e": 1.42, "cell's_moment_μB": 0, "lowest_empty_level": {"over_the_film's_valence_edge_eV": 2.44, "share_on_the_guest": 0.56}, "atoms_within_3.6_Å_of_the_guest_xyz": "O 0.88 -0.29 -1.86; O -1.50 -0.13 -1.44; O -0.33 -2.08 0.27; O 1.96 -1.40 1.05; Si -0.55 -0.49 -2.78; O 0.29 -0.54 2.85; Si 1.24 -2.75 0.43; H 1.96 1.68 1.67; O 2.51 1.56 -1.24; Si -3.09 -0.37 -0.84; Si 1.89 -0.62 2.54; O -2.87 -1.51 0.27; Si -1.84 -2.54 0.99; Si 2.46 0.29 -2.23; H -0.07 2.78 2.11; O -3.43 1.00 -0.07"}, "cell 2": {"from_its_crystal_eV": 4.89, "charge_correction_in_that_eV": 2.0, "film's_bonds_changed": "none", "neighbours_Å": "O 2.12, O 2.17, O 2.32, O 2.32", "guest's_Bader_charge_e": 1.43, "cell's_moment_μB": 0, "lowest_empty_level": {"over_the_film's_valence_edge_eV": 2.89, "share_on_the_guest": 0.54}, "atoms_within_3.6_Å_of_the_guest_xyz": "O -1.94 0.82 -0.24; O 1.31 1.02 -1.39; O -0.42 1.75 1.46; O -0.37 -0.56 -2.22; O -0.90 -1.27 2.16; O 2.53 0.68 0.81; Si -2.07 1.64 1.24; Si 0.97 0.19 -2.80; O 0.78 -2.83 0.91; Si 2.74 1.47 -0.59; Si 0.50 -2.13 2.35; O -0.88 -2.88 -1.14; O 1.67 -1.04 2.59; Si -1.43 -1.86 -2.28; Si -3.30 0.18 -1.06; Si 2.50 0.33 2.42; O -2.81 -1.19 -1.73; Si 0.55 -3.48 -0.57"}, "cell 3": {"from_its_crystal_eV": 4.82, "charge_correction_in_that_eV": 1.99, "film's_bonds_changed": "none", "neighbours_Å": "O 2.14, O 2.17, O 2.23, O 2.29", "guest's_Bader_charge_e": 1.43, "cell's_moment_μB": 0, "lowest_empty_level": {"over_the_film's_valence_edge_eV": 2.92, "share_on_the_guest": 0.52}, "atoms_within_3.6_Å_of_the_guest_xyz": "O -0.64 0.94 -1.81; O -0.39 1.25 1.73; O -2.22 -0.06 -0.24; O 1.30 1.88 0.10; O 1.11 -0.72 -2.38; Si 1.00 2.20 1.70; Si -2.31 0.76 -1.70; O -0.17 -1.97 2.31; Si 0.65 0.74 -2.91; H 2.76 -1.83 0.05; Si -3.09 -0.79 1.02; H 1.48 -3.01 -0.32; Si -1.44 0.89 3.03; O -2.64 0.07 2.32; O 1.71 1.87 -2.46; O -2.48 -2.28 1.10; Si 1.72 2.89 -1.20"}, "cell 4": {"from_its_crystal_eV": 4.71, "charge_correction_in_that_eV": 1.94, "film's_bonds_changed": "none", "neighbours_Å": "O 2.05, O 2.15, O 2.26, O 2.29", "guest's_Bader_charge_e": 1.43, "cell's_moment_μB": 0, "lowest_empty_level": {"over_the_film's_valence_edge_eV": 3.0, "share_on_the_guest": 0.51}, "atoms_within_3.6_Å_of_the_guest_xyz": "O 0.10 0.22 2.04; O 0.57 -2.01 -0.49; O -1.68 -1.51 0.12; O 2.26 -0.37 0.00; Si 2.16 -1.75 -0.91; Si -0.94 -2.68 -0.81; O 2.05 2.12 -0.51; O 0.25 2.75 1.24; Si -0.20 1.89 2.49; O -2.98 0.52 1.03; Si 3.17 1.05 -0.05; H -0.77 2.86 -1.62; Si 0.18 -1.01 3.25; Si -3.19 -1.06 0.72; Si 1.07 3.34 -0.06; O 0.90 -2.27 2.60; O -1.31 -2.41 -2.33"}}}}, "doubts": ["Some of these results are doubtful; see the notes after them."], "notes_on_the_results": {"doubts": ["No lower charge than the stablest was tried."]}, "run_times": ["the guest's starting places, by geometry alone, 4 runs: 19 to 21 s each on 4 vCPUs (AMD EPYC, Intel Xeon).", "relaxations with a learned potential, and not DFT, 24 runs (145 atoms): 4 to 38 s each on one shared H100.", "relaxations at each charge, in r²SCAN at the searches' cutoff, in our DFT code, 4 runs (145 atoms): 1,835 to 2,261 s each on 8 vCPUs (AMD EPYC).", "single points in r²SCAN, then r²SCAN+rVV10, then PBEsol, with the search for lower states, in our DFT code, 16 runs (144 to 145 atoms): 49 to 622 s each on 8 vCPUs (AMD EPYC, Intel Xeon).", "single points in HSE06, then DD-PBE0, with the search for lower states, in our DFT code, 4 runs (144 atoms): 18 to 22 s each on one H200.", "single points in HSE06, then DD-PBE0, with the search for lower states, in our DFT code, 9 runs (145 atoms): 116 to 1,427 s each on 16 vCPUs (AMD EPYC, AMD EPYC 9755, AMD EPYC 9R45, Intel Xeon, Intel Xeon 6975P-C).", "relaxations of the film with the guest taken out, in r²SCAN at the searches' cutoff, in our DFT code, 4 runs (144 atoms): 383 to 1,014 s each on 4 vCPUs (Intel Xeon).", "relaxations at each charge, in r²SCAN at the searches' cutoff, in our DFT code, 2 runs (145 atoms): 449 to 493 s each on 4 vCPUs (Intel Xeon).", "single points in HSE06, then DD-PBE0, with the search for lower states, in our DFT code, 3 runs (145 atoms): 15 to 30 s each on one H100.", "single points in r²SCAN, with the search for lower states, in our DFT code, 2 runs (144 atoms): 75 to 126 s each on 8 vCPUs (AMD EPYC 9755, Intel Xeon).", "the free atom in r²SCAN, in our DFT code (1 atoms): 193 s on 8 vCPUs (AMD EPYC).", "the free atom in r²SCAN+rVV10, in our DFT code (1 atoms): 156 s on 8 vCPUs (AMD EPYC).", "the free atom in PBEsol, in our DFT code (1 atoms): 48 s on 8 vCPUs (AMD EPYC).", "the free atom in HSE06, in our DFT code (1 atoms): 116 s on 8 vCPUs (AMD EPYC).", "the free atom in DD-PBE0, in our DFT code (1 atoms): 343 s on 8 vCPUs (Intel Xeon).", "the guest's own crystal, relaxed in r²SCAN, in our DFT code (2 atoms): 9 s on 8 vCPUs (AMD EPYC).", "the guest's own crystal, relaxed in r²SCAN+rVV10, in our DFT code (2 atoms): 16 s on 8 vCPUs (AMD EPYC).", "the guest's own crystal, relaxed in PBEsol, in our DFT code (2 atoms): 8 s on 8 vCPUs (AMD EPYC)."]}